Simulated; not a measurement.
{"formula": "Li2CdSnS4", "space_group": "Pmn2_1", "property": "point defect", "of": {"defect": "Mn on Sn's site"}, "method": {"name": "r²SCAN supercell at one k-point, searched from several starting structures in PBEsol, corrected for its size, and set against HSE06's band edges", "program": "VASP 6.6.1, with our DFT code for the band edges and the permittivity, and pydefect 0.10.1 for the correction", "known_error": "Twenty-nine levels of Ti to Cu, nearly all in tetrahedral semiconductors, were 0.2 eV from measured ones on average, but both in gaps of over 3.5 eV were 0.8 too high; formation energies were 0.5 eV off for Schottky and Frenkel pairs, nearly all in halides, and a like calculation of neutral oxygen vacancies was 0.8 eV off."}, "notes": ["Charges from +3 to −3 were calculated, in a supercell of 48 atoms whose images lie 9.6 Å apart. There, at one mean-value k-point, away from Γ, VASP relaxed 34 defect structures with PBEsol, and then, with r²SCAN, the best at each charge that the defect held. A relaxation stops, often at its first step in the second functional, once it is predicted to gain under 4 meV more in the first or 8 meV in the second, and that gain is counted. One that runs out of steps may have up to 50 meV left. The size correction (after Kumagai and Oba) uses a static permittivity of 6.5 to 8.2 by axis.", "The band edges are HSE06's, by our DFT code, 3.1 eV apart. Aligned by the mean electrostatic potential, HSE06's valence-band top lies 0.41 eV below r²SCAN's, and its conduction-band bottom 0.18 eV above r²SCAN's, whose gap is 2.48 eV with the supercell's settings. These values leave out spin–orbit coupling, which narrows the ground state's gap by 0.02 eV. Unless it is said below, a deep level stays put while those edges move, so its depth changes by that edge's shift.", "Only the nearest neighbours are listed, so longer bonds may be left out.", "The remaining notes are on the crystal's structure and ground state.", "The gap in r²SCAN is typically 20 to 30% too narrow, by our tests."], "caution": "Some of these results are doubtful; see the notes after them.", "values": {"stable_charges": null, "transition_levels": null, "formation_energy_with_fermi_level_at_valence_band_top_eV": null, "formation_energy_with_fermi_level_in_mid_gap_eV": null}, "structure": {"cell": {"a": 8, "b": 6.988, "c": 6.536}, "sites": [["Li", "4b", 0.2482, 0.1684, 0], ["Cd", "2a", 0, 0.3419, 0.5], ["Sn", "2a", 0, 0.6698, 0.9977], ["S", "2a", 0, 0.3424, 0.1089], ["S", "2a", 0, 0.6847, 0.63], ["S", "4b", 0.2408, 0.8375, 0.1257]], "relaxed_in": "r²SCAN", "starting_structure": "a measured one from the Crystallography Open Database"}, "ground_state": {"method": "r²SCAN", "program": "our DFT code", "energy_above_hull_meV_per_atom": 0, "magnetic_order": "none"}, "notes_on_the_results": {"notes": ["The defect's levels aren't settled, since at a charge of −3 the whole cell rearranged. Started from the same rearrangement, the perfect supercell gains nothing that matters in PBEsol, so the rearrangement is the defect's own, and reaches too far for this cell.", "The study goes on without counting those runs of the defect, so none of the numbers below is settled. That leaves no calculated state at a charge of −3, though one there may be stable. It may lie far lower, so any formation energy below may be far too high, and any charge beyond those that were calculated is a guess. As the Fermi level rises through the gap, the defect's charge goes from +1 to 0, then −1, then −2. (+1/0) lies 1.06 eV above the valence-band top and 2.01 eV below the conduction-band bottom. (0/−1) lies 1.61 eV above the valence-band top and 1.45 eV below the conduction-band bottom. (−1/−2) lies 2.44 eV above the valence-band top and 0.62 eV below the conduction-band bottom.", "At a charge of +1, with two unpaired electrons and 89% of the atoms' spin on one Mn, it has 4 S at 2.12 Å, where Sn had 4 S at 2.40 Å. At a charge of 0, with three unpaired electrons and 91% of the atoms' spin on one Mn, it has 4 S at 2.21 Å, where Sn had 4 S at 2.40 Å. At a charge of −1, with four unpaired electrons and 96% of the atoms' spin on one Mn, it has 4 S at 2.30 Å, where Sn had 4 S at 2.40 Å. At a charge of −2, with five unpaired electrons and 97% of the atoms' spin on one Mn, it has 4 S at 2.41 Å, where Sn had 4 S at 2.40 Å.", "Formation energy, not settled: 1.18 eV with the Fermi level in mid-gap (0.12 eV at the valence-band top and −0.89 eV at the conduction-band bottom), under the conditions of growth that favour the defect most, with chemical potentials, counted from the elements at 0 K, of −2.40 eV for Mn and −1.97 eV for Sn, in equilibrium with elemental S, solid CdS from the Materials Project, solid Li₂S from the Materials Project and solid LiMnS₂ from our own calculations. Where the energy is below zero, the defect would form until it had moved the Fermi level.", "At a charge of −1 the defect can capture a hole from the valence-band top, which frees 1.61 eV. Its luminescence isn't settled, since its levels aren't, so these numbers are only for information. The atoms then move, by 4.5 amu^½ Å in mass-weighted distance, and give 0.46 eV to phonons, so the emission peaks at 1.15 eV. Of that relaxation, 0.14 eV is the correction for the cell's size, mostly for the ions' polarisation beyond it. The motion and its forces are only those within the cell. By the forces that set off that motion, the phonons' mean energy is 33 meV, and so the Huang–Rhys factor is 14. That makes the band 0.29 eV wide at half its height in the cold, and 0.39 eV at 300 K. The two states' parabolas cross 0.71 eV up, which is the classical barrier to capture without light. Any error in HSE06's gap passes into these energies.", "At a charge of −3 at least one starting structure didn't settle, or rearranged the whole cell, and is left out. Where Mn has a partly filled d or f shell, its levels are less sure, since r²SCAN misplaces such a shell.", "These further numbers aren't settled. A state at a charge of −3 isn't counted, since the whole cell rearranged. If it is counted, then by r²SCAN's own states, at +3, +2, +1, 0, −1, −2 and −3, the uncounted state at a charge of −3 misses being stable by 2.64 eV."]}, "run_times": {"this_property": ["Our DFT code, r²SCAN single point (16 atoms, 36 k-points): 12 s on 4 vCPUs (Intel Xeon 6975P-C).", "Our DFT code, HSE06 single point (16 atoms, 36 k-points): 82 s on 16 vCPUs (AMD EPYC).", "Our DFT code, r²SCAN single point with band energies (16 atoms, 54 k-points, bands at 4 k-points): 20 s on 4 vCPUs (AMD EPYC).", "Our DFT code, r²SCAN DFPT Γ-point phonons, permittivity and Born charges with their ground state (16 atoms, 48 k-points, further k-points of its own for the field's response): 93 s on 16 vCPUs (Intel Xeon).", "pydefect, finite-size charge corrections, 36 runs: 2 to 3 s each on 4 vCPUs, summing to 89 s.", "Its runs, timed or not, include those on the perfect crystal, and any on an element, but not those behind its hull of competing phases."]}}